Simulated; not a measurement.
{"formula": "Ca2BiSbO6", "space_group": "R3", "property": "relaxed structure and formation energy", "method": {"name": "r²SCAN", "program": "dft", "known_error": "On oxides and halides in our tests, it missed measured formation enthalpies by 0.07 eV per atom and volumes by 1% on average. Its competing phases and elements may have used any of our builds. Put on one zero, their energies agreed within 0.13 meV per atom in nine of ten, but about one magnetic run in fifty ended in another state."}, "notes": ["A learned potential took the relaxation's first steps, and DFT finished it. No distortion of lower symmetry was looked for, except any that an order of spins or orbitals brings, so the crystal may be unstable against one.", "The values with spin–orbit coupling rest on a further run, with no atom moved. All the others leave it out. In our tests on four compounds of Pb, formation energies lay 0.12 eV per atom below measured enthalpies on average without the coupling, and 0.03 below with it.", "The hull is built from a list of measured and predicted phases of these elements, in the same method. Most of those were relaxed by a learned potential and then loosely by DFT, which in a few left the potential's cell as it was.", "Without spin–orbit coupling, which lowers free atoms of Tl, Pb, Bi and Po, the cohesive energy is too high.", "A label such as Ca1 counts that element's sites, in the structure's order.", "With spin–orbit coupling a gap in r²SCAN is usually too narrow, so it needn't be nearer the real one than the gap without."], "values": {"formation_energy_eV_per_atom": -2.233, "energy_above_hull_meV_per_atom": 43, "cohesive_energy_eV_per_atom": 4.84, "band_gap_eV": 2.99, "gap_is_direct": false, "least_direct_gap_eV": 3.24, "density_g_per_cm3": 5.92, "volume_Å3_per_atom": 14.21, "magnetic_order": "none", "formation_energy_with_spin_orbit_eV_per_atom": -2.18, "band_gap_with_spin_orbit_eV": 2.69, "least_direct_gap_with_spin_orbit_eV": 2.99, "dimensions_of_bonding": 3, "is_polar": true, "nearest_neighbours_Å": {"Sb–O": 1.97, "Bi–O": 2.24, "Ca–O": 2.31}, "neighbours": {"Ca1": "6 O (3 at 2.31 and 3 at 2.44 Å)", "Ca2": "6 O (3 at 2.33 and 3 at 2.48 Å) [CaO₆ octahedron, angles 66 to 109°]", "Bi": "6 O (3 at 2.24 and 3 at 2.53 Å)", "Sb": "6 O (3 at 1.97 and 3 at 2.05 Å) [SbO₆ octahedron, angles 83 to 97°]", "O1": "1 Sb at 1.97 Å, 2 Ca at 2.33 and 2.44 Å and 1 Bi at 2.53 Å", "O2": "1 Sb at 2.05 Å, 1 Bi at 2.24 Å and 2 Ca at 2.31 and 2.48 Å"}, "shortest_distances_of_other_pairs_Å": {"Ca–Sb": 3.24, "Ca–Bi": 3.29}, "lowest_mixture_of_other_formulas": [{"formula": "Ca2Sb2O7", "space_group": "Imma", "share_of_atoms": 0.55, "formation_energy_eV_per_atom": -2.36, "structure_is_from": "the Materials Project"}, {"formula": "CaBi2O4", "space_group": "C2/c", "share_of_atoms": 0.35, "formation_energy_eV_per_atom": -1.875, "structure_is_from": "the Materials Project"}, {"formula": "CaO", "space_group": "Fm-3m", "share_of_atoms": 0.1, "formation_energy_eV_per_atom": -3.219, "structure_is_from": "the Materials Project"}], "energy_above_that_mixture_meV_per_atom": 43}, "structure": {"cell": {"a": 5.733, "c": 14.983}, "sites": [["Ca", "3a", 0, 0, 0], ["Ca", "3a", 0, 0, 0.4904], ["Bi", "3a", 0, 0, 0.2196], ["Sb", "3a", 0, 0, 0.7064], ["O", "9b", 0.0155, 0.3912, 0.4386], ["O", "9b", 0.0721, 0.6899, 0.2853]], "relaxed_in": "r²SCAN", "before_relaxation": {"source": "a calculated one from the Alexandria database", "space_group": "R3", "cell": {"a": 5.79, "c": 15.119}, "sites": [["Ca", "3a", 0, 0, 0], ["Ca", "3a", 0, 0, 0.4913], ["Bi", "3a", 0, 0, 0.2191], ["Sb", "3a", 0, 0, 0.7072], ["O", "9b", 0.0132, 0.3901, 0.4397], ["O", "9b", 0.071, 0.6883, 0.2856]]}}, "notes_on_the_results": {"notes": ["Through its 6 O, Ca1 shares a face with 1 Bi, edges with 3 Sb, and corners with 6 Ca (Ca–O–Ca 117 to 124°) and 3 Bi. Through its 6 O, Ca2 shares a face with 1 Sb, edges with 3 Bi, and corners with 6 Ca (Ca–O–Ca 117 to 124°) and 3 Sb. Through its 6 O, Bi shares a face with 1 Ca, edges with 3 Ca, and corners with 3 Ca and 6 Sb. Through its 6 O, Sb shares a face with 1 Ca, edges with 3 Ca, and corners with 3 Ca and 6 Bi.", "The formation energy is relative to fcc Ca, rhombohedral Bi, rhombohedral Sb and O₂ molecules.", "Another structure of this formula, one from the Materials Project in space group P4/mnc, lies 107 meV per atom above the crystal.", "No moments survive from a start with parallel spins.", "The band gap is indirect, from the zone-boundary point k = (0, 0.5, 1) to the zone-boundary point k = (0.5, 0, 0.5). The least direct gap lies at the zone-boundary point k = (0, 0, 1.5). Here k is in the reciprocal axes of the conventional cell.", "Without spin–orbit coupling, a wide gap in r²SCAN of an oxide of Bi is typically within about 10% of the measured edge of absorption."]}, "run_times": {"relaxation_and_ground_state": ["The learned potential PET-MAD, first guess at the structure, which DFT may not use (10 atoms): 12 s on 4 vCPUs (AMD EPYC).", "r²SCAN single point, 3 runs (10 atoms): from 7 s (50 k-points) to 18 s (320 k-points) on 4 vCPUs (AMD EPYC), summing to 37 s.", "r²SCAN relaxation (10 atoms, 4×4×4 k-mesh, 5 steps): 15 s on 4 vCPUs (AMD EPYC).", "r²SCAN single point with band energies, 3 runs (10 atoms, 4×4×4 k-mesh): from 9 s (bands at 22 k-points) to 16 s (bands at 81 k-points) on 4 vCPUs (AMD EPYC), summing to 40 s.", "r²SCAN+SOC single point with band energies (10 atoms, 50 k-points, bands at 9 k-points): 16 s on 4 vCPUs (AMD EPYC).", "r²SCAN+SOC single point with band energies (10 atoms, 50 k-points, with a search for the band edges over many further k-points): 8 s on 16 vCPUs (AMD EPYC).", "Together these used 10 vCPU-minutes."]}}